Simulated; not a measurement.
{"formula": "PbZn(SO4)2", "space_group": "R-3", "property": "Bader charges", "method": {"name": "r²SCAN, with Bader's analysis of the density", "program": "our DFT code", "known_error": "In our tests on over 100 crystals, our DFT code's and VASP's mean charges of an element differed by 0.01 e in the median, and by about 0.3 e at most, in perchlorates, where our DFT code's match a calculation with all the electrons."}, "notes": ["A Bader charge is not an oxidation state: in a salt it's usually smaller, and in an alloy it also counts how the atoms share the space.", "Our own script averages the atoms' charges, and gives any maximum of the density on a bond between two like atoms of a non-metal or metalloid to those atoms.", "The values leave out spin–orbit coupling.", "The remaining notes are on the crystal's structure and ground state.", "The gap in r²SCAN is typically 20 to 30% too narrow, by our tests.", "With spin–orbit coupling a gap in r²SCAN is usually too narrow, so it needn't be nearer the real one than the gap without."], "structure": {"cell": {"a": 4.81, "c": 21.465}, "sites": [["Pb", "3a", 0, 0, 0], ["Zn", "3b", 0, 0, 0.5], ["S", "6c", 0, 0, 0.2459], ["O", "6c", 0, 0, 0.3153], ["O", "18f", 0.0098, 0.2978, 0.225]], "relaxed_in": "r²SCAN", "starting_structure": "a calculated one from the Alexandria database"}, "values": {"mean_charges_e": {"Pb": 1.59, "Zn": 1.51, "S": 4.06, "O": -1.4}, "mean_basin_volumes_Å3": {"Pb": 20.6, "Zn": 8.7, "S": 3.4, "O": 13.4}}, "ground_state": {"method": "r²SCAN", "program": "our DFT code", "energy_above_hull_meV_per_atom": 15, "magnetic_order": "none"}, "run_times": {"this_property": ["Our DFT code, r²SCAN single point with Bader charges (12 atoms, 256 k-points): 21 s on 4 vCPUs (Intel Xeon)."]}}